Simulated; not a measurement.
{"formula": "K2PdBr2Cl4", "space_group": "I4/mmm", "property": "band gap", "method": {"name": "HSE06, without phonons or spin–orbit coupling, but for the values that name the coupling", "program": "dft", "known_error": "We have no test on such crystals, and in our tests on nine compounds of Pd, Pt or Ir without moments, none an oxide, fluoride or chloride, HSE06 missed the measured gap by 0.3 eV on average, either way."}, "notes": ["Coordinates of k are in the reciprocal axes of the conventional cell."], "values": {"band_gap_eV": 1.57, "gap_type": "indirect", "valence_top_at": "Γ", "conduction_bottom_at": "zone-boundary point k = (0, 0, 1)", "least_direct_gap_eV": 1.72, "least_direct_gap_at": "zone-boundary point k = (0.5, 0.5, 0)", "band_gap_with_spin_orbit_eV": 1.48}, "structure": {"cell": {"a": 6.951, "c": 9.818}, "sites": [["K", "4d", 0, 0.5, 0.25], ["Pd", "2a", 0, 0, 0], ["Br", "4e", 0, 0, 0.2516], ["Cl", "8h", 0.2366, 0.2366, 0]], "relaxed_in": "r²SCAN+rVV10", "starting_structure": "a calculated one from the Alexandria database"}, "ground_state": {"method": "r²SCAN+rVV10", "program": "dft", "energy_above_hull_meV_per_atom": 6, "band_gap_eV": 0.78, "magnetic_order": "none"}, "notes_on_the_results": {"notes": ["The gap with spin–orbit coupling is HSE06's, less the 0.09 eV that the coupling takes from the gap in r²SCAN on this structure."]}, "run_times": {"this_property": ["HSE06 single point with band energies (9 atoms, 75 k-points, bands at 4 k-points): 19 s on 16 vCPUs (Intel Xeon).", "r²SCAN single point, 2 runs (9 atoms): 6 s (75 k-points) and 7 s (192 k-points) on 4 vCPUs (Intel Xeon).", "r²SCAN single point with band energies, 2 runs (9 atoms, 5×5×5 k-mesh): 9 s (bands at 10 k-points) and 12 s (bands at 59 k-points) on 4 vCPUs (Intel Xeon).", "r²SCAN+SOC single point with band energies (9 atoms, 75 k-points, with a search for the band edges over many further k-points): 12 s on 16 vCPUs (Intel Xeon).", "Together these used 11 vCPU-minutes.", "Of these, the runs added for a study of the band edges with spin–orbit coupling (methods run: r²SCAN, r²SCAN+SOC) used 5.5 vCPU-minutes.", "A calculation may also rest on runs that weren't added for it."]}}